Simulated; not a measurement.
{"material": "amorphous C₈₀Si₂₀ at 2.629 g/cm³", "nominal_atomic_percent": {"C": 80.0, "Si": 20.0}, "how_its_cells_were_made": "Learned potentials (NEPs) cooled 6 melts of about 100 atoms (starting temperature 4300 to 4700 K) at 37 to 160 K/ps, at the stated density. Of several coolings of each, the amorphous one of lowest energy was annealed by the learned potential PET-MAD. The amorphous ones were 5 from NEP89. VASP, in r²SCAN+rVV10 without spin, then relaxed each glass's atoms at 0 K. Springs hindered gas molecules from forming while it was hot. The density is an input. So fast a quench leaves far more dangling bonds than a real film has, and the composition may really crystallise or unmix.", "remarks": ["Some of these results are doubtful; see the notes after them."], "cell": "Number 5 of 5. One cell's values scatter about the glass's.", "atoms_in_the_cell": {"C": 80, "Si": 20}, "structure": {"method": "A learned potential's quench, last relaxed in r²SCAN+rVV10 by our DFT code.", "cubic_cell_side_angstrom": 9.871, "positions_angstrom": {"C": [[7.93, 5.92, 6.67], [2.14, 8.96, 1.98], [5.85, 5.63, 7.86], [0.6, 9.5, 7.58], [4.88, 4.64, 3.47], [8.76, 2.62, 8.38], [5.14, 8.73, 1.49], [6.55, 5.99, 9.06], [4.01, 7.1, 4.02], [8.7, 6.15, 5.46], [2.43, 9.14, 5.7], [8.81, 2.98, 6.13], [7.55, 8.16, 4.93], [5.84, 5.83, 5.34], [3.48, 8.87, 8.54], [4.47, 4.01, 5.96], [7.4, 1.71, 4.23], [8.83, 6.72, 3.03], [6.19, 8.23, 5.23], [6.54, 5.82, 6.65], [2.4, 0.1, 0.83], [2.91, 5.97, 1.9], [6.57, 6.21, 4.05], [8.31, 8.28, 0.23], [6.69, 9.49, 7.25], [0.42, 6.82, 0.26], [2.82, 2.34, 5.12], [8.76, 6.73, 0.39], [9.53, 3.18, 7.34], [3.62, 3.45, 8.69], [9.13, 9.52, 7.98], [1.01, 3.74, 7.23], [9.85, 8.97, 5.23], [7.99, 6.11, 9.06], [7.95, 6.78, 4.27], [0.42, 7.18, 3.32], [2.87, 6.27, 6.94], [8.67, 5.86, 7.86], [7.39, 3.89, 1.19], [8.31, 6.2, 1.86], [0.18, 6.05, 5.57], [7.2, 5.11, 1.99], [5.44, 7.1, 4.62], [0.23, 3.82, 1.14], [1.11, 9.46, 2.96], [9.17, 2.3, 9.78], [5.72, 9.02, 6.34], [4.11, 2.58, 5.81], [5.01, 4.71, 4.97], [8.95, 0.82, 0.4], [3.56, 5.74, 3.31], [3.06, 3.18, 1.56], [8.78, 2.01, 4.01], [1.13, 6.32, 4.45], [8.89, 9.56, 9.49], [6.65, 2.1, 5.4], [0.98, 9.26, 6.2], [1.13, 6.68, 9.0], [6.23, 5.27, 3.0], [7.03, 8.51, 0.57], [4.05, 3.7, 0.32], [8.11, 9.3, 7.0], [8.61, 0.82, 1.86], [5.7, 0.99, 0.23], [1.91, 5.03, 4.02], [9.4, 1.38, 2.92], [7.48, 2.34, 7.85], [5.68, 6.43, 0.28], [1.02, 1.09, 3.03], [8.51, 8.89, 5.68], [5.25, 1.84, 5.24], [6.38, 9.76, 1.14], [9.53, 2.78, 4.97], [0.43, 8.62, 3.8], [6.71, 0.89, 3.34], [5.94, 7.64, 0.84], [7.47, 2.57, 6.45], [7.27, 0.51, 2.16], [0.75, 2.72, 0.26], [8.72, 3.46, 0.88]], "Si": [[4.92, 0.84, 3.73], [4.16, 9.69, 0.2], [4.1, 4.95, 7.49], [5.75, 2.84, 0.91], [2.1, 0.82, 4.64], [3.9, 8.68, 2.9], [1.49, 7.22, 1.75], [3.94, 9.5, 6.88], [4.24, 1.91, 7.58], [0.68, 5.72, 7.41], [1.89, 1.75, 1.45], [3.98, 5.66, 0.4], [2.66, 7.23, 5.37], [6.24, 1.12, 8.34], [1.89, 2.78, 8.57], [2.9, 7.06, 8.59], [1.94, 0.13, 8.81], [1.77, 4.47, 2.17], [1.45, 3.57, 5.27], [4.41, 2.92, 2.79]]}}, "density": {"method": "It's an input.", "g_per_cm3": 2.63}, "pressure": {"method": "The static pressure at that density, in r²SCAN+rVV10 by our DFT code.", "known_error": "It was within 1.5 GPa of VASP's in 19 films. It depends on the quench, and isn't a prediction of a deposited film's stress.", "gpa": -3.4}, "thermal_conductivity": {"method": "Calculated by the harmonic theory of Allen and Feldman, in r²SCAN+rVV10 without spin, by our plane-wave PAW DFT code. That relaxed the cell's atoms again at its volume, to 0.003 eV/Å, and found its force constants by perturbation theory, at 500 eV and the k-point (¼, ¼, ¼). They were interpolated to 4×4×4 wavevectors. The long-ranged forces of the Born charges are left out in this cell, where the filled and empty levels at that k-point, which may be a defect's, lie within 0.5 eV, and the levels there are smeared by 0.05 eV. A mode's diffusivity sums its couplings to the others by the heat flux, and we gave that sum's delta function a Gaussian's standard deviation of 2.3 meV, which is four spacings of the lower half of the modes. The modes have Bose–Einstein statistics, and the structure is frozen at every temperature. Anharmonicity, the long free paths of sound waves, any electrons' heat and a film's interfaces are left out.", "known_error": "It failed its check, and can read far too low. For 17 films of silicon nitride, silicon and carbon at room temperature, it gave a median 0.7 of the measured value, and 0.4 to 1.0 for eight in ten. It told them apart no better than one constant does. Hydrogenated silicon came out at a third of the measured value, and a bulk diamond-like carbon at under a tenth. Three carbon films read 0.8 to 1.5 at room temperature, and 0.4 to 0.9 at 100 K.", "cautions": ["Some of these results are doubtful; see the notes after them."], "at_300_k_w_per_m_k": 1.44, "along_x_y_and_z_at_300_k_w_per_m_k": [1.59, 1.05, 1.67], "by_temperature_w_per_m_k": {"100 K": 0.479, "150 K": 0.81, "200 K": 1.08, "250 K": 1.28, "300 K": 1.44, "400 K": 1.64, "500 K": 1.77, "600 K": 1.84}, "notes_on_the_results": {"cautions": ["In this cell, halving or doubling the Gaussian changes the value at 100 K by 22%."]}}, "notes_on_the_results": {"remarks": ["1 of the 6 melts ended with crystallites or stacked layers, and is left out."]}, "run_times": ["r²SCAN+rVV10 relaxation, perturbation theory and Allen–Feldman sums in our DFT code (100 atoms): 419 s on 16 vCPUs (AMD EPYC)."]}